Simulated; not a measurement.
{"formula": "Mg2IrAl", "space_group": "P6_3/mmc", "property": "Mössbauer parameters", "of": {"nucleus": "193Ir"}, "method": {"name": "r²SCAN", "program": "dft", "known_error": "These runs use's own PAW data, which differ from the ground state's."}, "notes": ["Spin–orbit coupling is left out, which can move the gradients at and beside Ir. In our tests it moved some heavy elements' by next to nothing, and Bi's in Bi₂Se₃ by over half."], "values": {"sites": {"Ir": {"isomer_shift_mm_per_s": 1.01, "quadrupole_splitting_mm_per_s": -1.35, "Vzz_1e21_V_per_m2": -8.74, "asymmetry": 0, "Vzz_axis": "along c"}}}, "structure": {"cell": {"a": 4.328, "c": 8.575}, "sites": [["Mg", "4f", "1/3", "2/3", 0.5804], ["Ir", "2c", "1/3", "2/3", 0.25], ["Al", "2b", 0, 0, 0.25]], "relaxed_in": "r²SCAN", "starting_structure": "a calculated one from the Alexandria database"}, "ground_state": {"method": "r²SCAN", "program": "dft", "energy_above_hull_meV_per_atom": 0, "magnetic_order": "none"}, "notes_on_the_results": {"notes": ["The parameters are for atoms at rest. Velocities are for the γ ray of 73 keV. The splitting has the sign of eQVzz, for the ground level's tabulated quadrupole moment Q of +751 mb (Stone, IAEA, INDC(NDS)-0833, 2021).", "At Ir, a coarser mesh of k-points changes the quadrupole splitting by 0.11 mm/s.", "By Löwdin's projections in the DFT code, Ir's d orbitals hold 8.56 electrons, and dxy + dx²−y² − (dxz + dyz)/2 − dz² is −0.13, with z along the axis of Vzz. These counts move charge from anions to cations, so they compare only between sites with like neighbours, and to about 0.03 electron. A positive imbalance makes Vzz more positive, but uneven p orbitals, which aren't counted, often outweigh it.", "The isomer shift is against Ir metal, from the density at the nucleus by a straight line that is fitted to the measured shifts of 7 sites. So few sites make the known error itself unsure, and five of them are complex ions, which we calculated in salts of our own choice."]}, "run_times": {"this_property": ["r²SCAN single point with electric field gradients (8 atoms, 3,610 k-points): 58 s on 4 vCPUs (Intel Xeon).", "r²SCAN single point with electric field gradients on a coarser k-mesh as a check (8 atoms, 1,800 k-points): 23 s on 4 vCPUs (Intel Xeon).", "r²SCAN single point (8 atoms, 864 k-points): 11 s on 4 vCPUs (AMD EPYC).", "Together these used 6.1 vCPU-minutes."]}}